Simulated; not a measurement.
{"formula": "HfTa3C4", "space_group": "Pm-3m", "property": "electron–phonon coupling and superconductivity", "method": {"name": "Harmonic phonons and their coupling to the electrons by linear response in PBEsol, with spin–orbit coupling, and then the isotropic Eliashberg equations, with an assumed μ* of 0.13, the conventional value (arXiv:cond-mat/9604124), which we take at the phonons' root mean square energy", "program": "dft", "known_error": "In our tests on 11 heavy superconductors it gave 0.4 to 3.4 times the measured transition temperatures, and typically 0.8 times."}, "notes": ["The mesh of phonons stands for a supercell 13 Å wide. The electrons' smearing of 0.4 eV, with which the phonons were calculated, can hide a weak charge-density wave. For the sums over the Fermi surface, the phonons and their coupling were interpolated onto a much denser mesh.", "Our own script gets the gap at 0 K, which is Δ and not 2Δ, from the isotropic transition by Mitrović's fit, the coherence length from that gap, and the penetration depth from λ and the plasma energy, as means over directions for a crystal without defects.", "It's in PBEsol since we don't run r²SCAN's linear response with spin–orbit coupling."], "caution": "Some of these results are doubtful; see the notes after them.", "structure": {"cell": {"a": 4.5}, "sites": [["Hf", "1a", 0, 0, 0], ["Ta", "3c", 0, 0.5, 0.5], ["C", "1b", 0.5, 0.5, 0.5], ["C", "3d", 0.5, 0, 0]], "relaxed_in": "r²SCAN", "starting_structure": "a calculated one from the Alexandria database"}, "values": {"electron_phonon_coupling_lambda": 0.66, "lambda_by_the_element_that_moves": {"Hf": 0.08, "Ta": 0.4, "C": 0.18}, "three_lowest_branches_share_of_lambda_percent": 30, "most_strongly_coupled_share_of_the_zone_that_gives_half_of_lambda_percent": 37, "superconducting_temperature_K": 5.2, "superconducting_temperature_at_other_mu_star_K": {"0.10": 7.3, "0.16": 3.6}, "superconducting_temperature_anisotropic_K": 5.6, "superconducting_temperature_by_mcmillans_formula_K": 6.3, "superconducting_temperature_by_allen_and_dynes_formula_K": 6.5, "superconducting_gap_meV": 0.81, "gap_spread_percent": 40, "london_penetration_depth_nm": 35, "coherence_length_nm": 140, "sommerfeld_coefficient_with_phonon_enhancement_mJ_per_K2_per_mol_of_formula_units": 9.1, "states_of_both_spins_at_fermi_level_per_eV_per_atom": 0.29, "plasma_energy_eV": 7.2, "root_mean_square_fermi_speed_1e6_m_per_s": 0.88, "coupling_weighted_logarithmic_mean_phonon_energy_meV": 24, "coupling_weighted_root_mean_square_phonon_energy_meV": 42, "lambda_times_mean_square_phonon_energy_meV2": 1200, "phonon_energy_below_which_half_of_lambda_lies_meV": 18, "highest_phonon_energy_meV": 91}, "ground_state": {"method": "r²SCAN", "program": "dft", "energy_above_hull_meV_per_atom": 11, "magnetic_order": "none"}, "notes_on_the_results": {"notes": ["The values aren't for the structure given, but for the one to which it relaxes again in PBEsol without spin–orbit coupling, where its volume is 1.6% smaller.", "The anisotropic transition temperature is from equations that let the gap vary over the Fermi surface, and follow the density of states away from the Fermi level. At a quarter of that temperature, the middle 90% of the states at the Fermi level have gaps of 0.63 to 0.96 meV, a spread of 40% of their mean.", "With an eighth of the points on the mesh for the Fermi surface, λ comes out 2% lower, and the transition 0.3 K lower. The full mesh's density of states is within 3% of the converged one. The phonons' own mesh wasn't refined. The phonons were calculated directly at none of the wavevectors that would double the primitive cell, so an instability there could be missed."]}, "run_times": {"this_property": ["PBEsol single point, 2 runs (8 atoms): 5 s (5×5×5 k-mesh) and 5 s (11×11×11 k-mesh) on 4 vCPUs (AMD EPYC).", "PBEsol relaxation (8 atoms, 500 k-points, 5 steps): 9 s on 4 vCPUs (AMD EPYC).", "PBEsol+SOC DFPT electron–phonon coupling with its ground state, Boltzmann resistivity and Eliashberg equations (8 atoms, 6×6×6 k-mesh, 3×3×3 q-mesh, 18×18×18 fine k- and q-mesh): 11 min on 60 vCPUs (Intel Xeon).", "Together these used 11 vCPU-hours."]}}